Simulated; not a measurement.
{"formula": "Cs2PaNpSe4", "space_group": "P2/m", "property": "relaxed structure and formation energy", "method": {"name": "r²SCAN+rVV10", "program": "dft", "known_error": "On compounds of Pa to Cm in our tests, with or without rVV10, it missed over 50 measured formation enthalpies by 0.07 to 0.08 eV per atom and 147 volumes by 2.2% on average."}, "notes": ["A learned potential took the relaxation's first steps, and DFT finished it. No distortion of lower symmetry was looked for, except any that an order of spins or orbitals brings, so the crystal may be unstable against one.", "The values with spin–orbit coupling rest on a further run, with no atom moved and the spins started along c. All the others leave it out. With Pa to Cm we haven't tested the coupling's effect on the formation energy against measurement, and it can differ much between functionals and between programs.", "The hull is built from a list of measured and predicted phases of these elements, in the same method. Most of those were relaxed by a learned potential and then loosely by DFT, which in a few left the potential's cell as it was.", "In our tests the cohesive energies of Th to Cm missed by up to 1 eV per atom.", "The states at the Fermi level are averaged over about 0.1 eV.", "A label such as Cs1 counts that element's sites, in the structure's order.", "The formation energy is relative to bcc Cs, tetragonal Pa, α-Np and trigonal Se.", "Our list of phases has no other structure of this formula, so none was compared.", "Few compounds of Pa have been made, so a missing competing phase is likelier than usual.", "A partly filled 5f shell has several states in r²SCAN, and a calculation can end in one that is up to 0.1 eV per atom above the lowest, with another gap and another ranking of the magnetic orders.", "The moments on protactinium and neptunium are the spins alone, without the orbital moment, which opposes the spin and is usually as large or larger. The real moments on protactinium and neptunium, and their order, may be quite different, or they may vanish.", "Protactinium and neptunium have no stable isotopes, so this crystal is radioactive.", "r²SCAN puts the filled 5f levels of protactinium and neptunium too high and the empty ones too low, which can close a gap.", "r²SCAN+rVV10 can give a metal moments that are too large, or that the real one lacks, and can choose the wrong order."], "caution": "Some of these results are doubtful; see the notes after them.", "values": {"formation_energy_eV_per_atom": -1.673, "energy_above_hull_meV_per_atom": 9, "cohesive_energy_eV_per_atom": 4.69, "band_gap_eV": 0.0, "states_at_fermi_level_per_eV_per_atom": 0.34, "unenhanced_sommerfeld_coefficient_mJ_per_K2_per_mol_of_atoms": 0.8, "density_g_per_cm3": 6.61, "volume_Å3_per_atom": 32.96, "magnetic_order": "antiferromagnetic", "kind_of_order_is_decided_in_this_method": false, "net_moment_μB_per_formula_unit": 0.0, "formation_energy_with_spin_orbit_eV_per_atom": -1.649, "band_gap_with_spin_orbit_eV": 0.0, "states_at_fermi_level_with_spin_orbit_per_eV_per_atom": 0.45, "dimensions_of_bonding": 3, "is_polar": false, "nearest_neighbours_Å": {"Pa–Se": 2.91, "Np–Se": 2.96, "Cs–Se": 3.55}, "neighbours": {"Cs1": "6 Se at 3.55 Å", "Cs2": "6 Se (4 at 3.58 and 2 at 3.59 Å)", "Pa": "6 Se (2 at 2.91 and 4 at 2.93 Å) [PaSe₆ octahedron]", "Np": "6 Se at 2.96 Å [NpSe₆ octahedron, angles 86 to 94°]", "Se1": "2 Pa at 2.93 Å, 1 Np at 2.96 Å and 3 Cs (1 at 3.55 and 2 at 3.58 Å)", "Se2": "1 Pa at 2.91 Å, 2 Np at 2.96 Å and 3 Cs (2 at 3.55 and 1 at 3.59 Å)"}, "lowest_mixture_of_other_formulas": [{"formula": "CsNpSe2", "space_group": "P6_3/mmc", "share_of_atoms": 0.5, "formation_energy_eV_per_atom": -1.803, "structure_is_from": "Alexandria"}, {"formula": "Cs2PaSe3", "space_group": "C2/m", "share_of_atoms": 0.3, "formation_energy_eV_per_atom": -1.623, "structure_is_by_analogy": true}, {"formula": "CsPa3Se4", "space_group": "P6_3/mmc", "share_of_atoms": 0.2, "formation_energy_eV_per_atom": -1.463, "structure_is_by_analogy": true}], "energy_above_that_mixture_meV_per_atom": 9}, "structure": {"cell": {"a": 7.409, "b": 4.227, "c": 8.755, "beta": 105.91}, "sites": [["Cs", "1a", 0, 0, 0], ["Cs", "1e", 0.5, 0.5, 0], ["Pa", "1f", 0, 0.5, 0.5], ["Np", "1g", 0.5, 0, 0.5], ["Se", "2m", 0.2282, 0, 0.6927], ["Se", "2n", 0.2631, 0.5, 0.3072]], "relaxed_in": "r²SCAN+rVV10", "before_relaxation": {"source": "a calculated one from the Alexandria database", "space_group": "P2/m", "cell": {"a": 7.382, "b": 4.26, "c": 8.825, "beta": 106.1}, "sites": [["Cs", "1a", 0, 0, 0], ["Cs", "1e", 0.5, 0.5, 0], ["Pa", "1f", 0, 0.5, 0.5], ["Np", "1g", 0.5, 0, 0.5], ["Se", "2m", 0.2255, 0, 0.6892], ["Se", "2n", 0.2654, 0.5, 0.3118]]}}, "notes_on_the_results": {"notes": ["Through its 6 Se, Pa shares edges with 2 Pa and 4 Np. Through its 6 Se, Np shares edges with 4 Pa and 2 Np. That count leaves out Cs.", "The magnetic order is undecided, since the lowest states are too close to rank with confidence."]}, "run_times": {"relaxation_and_ground_state": ["The learned potential PET-OMat, first guess at the structure, which DFT may not use (8 atoms): 10 s on 4 vCPUs (Intel Xeon).", "r²SCAN+rVV10 single point (8 atoms, 36 k-points, spin-polarised): 3.5 min on 4 vCPUs (Intel Xeon).", "r²SCAN+rVV10 single point, 19 runs (spin-polarised): from 30 s (8 atoms, 200 k-points, light settings) to 42 min (16 atoms, 96 k-points, light settings) on 16 vCPUs, summing to 1.8 h.", "r²SCAN+rVV10 single point (32 atoms, 48 k-points, spin-polarised, light settings): 30 min on 32 vCPUs (Intel Xeon).", "r²SCAN+rVV10 relaxation, 2 runs (spin-polarised): 5.7 min (16 atoms, 80 k-points, 4 steps) and 8.0 min (8 atoms, 144 k-points, 6 steps) on 16 vCPUs (Intel Xeon).", "r²SCAN+rVV10 single point with band energies, 2 runs (16 atoms, 168 k-points, bands at 157 k-points, spin-polarised): 6.5 to 7.8 min each on 16 vCPUs (Intel Xeon).", "r²SCAN+rVV10 single point with density of states (16 atoms, 40 k-points, 320-point k-mesh for the density of states, spin-polarised): 10 min on 16 vCPUs (Intel Xeon).", "r²SCAN+rVV10+SOC single point with density of states (16 atoms, 40 k-points, 320-point k-mesh for the density of states): 39 min on 16 vCPUs (Intel Xeon).", "Together these used 66 vCPU-hours."]}}